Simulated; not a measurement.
{"formula": "Ag9GaSe6", "space_group": "P2_13", "property": "relaxed structure and formation energy", "method": {"name": "r²SCAN", "program": "dft", "known_error": "On compounds other than oxides and halides in our tests, it missed measured formation enthalpies by 0.06 eV per atom and volumes by 1.6% on average. Its competing phases and elements may have used any of our builds. Put on one zero, their energies agreed within 0.13 meV per atom in nine of ten, but about one magnetic run in fifty ended in another state."}, "notes": ["A learned potential took the relaxation's first steps, and DFT finished it. No distortion of lower symmetry was looked for, except any that an order of spins or orbitals brings, so the crystal may be unstable against one.", "The hull is built from a list of measured and predicted phases of these elements, in the same method. Most of those were relaxed by a learned potential and then loosely by DFT, which in a few left the potential's cell as it was.", "In our tests the cohesive energies of 22 transition metals missed by 0.4 eV per atom on average, and a compound carries its elements' errors in proportion.", "A label such as Ag1 counts that element's sites, in the structure's order.", "The formation energy is relative to fcc Ag, α-Ga and trigonal Se.", "Our list of phases has no other structure of this formula, so none was compared.", "r²SCAN puts Cu's and Ag's filled d levels too high, so such a compound's gap is typically 0.6 to 1.1 eV too narrow, and can close."], "caution": "Some of these results are doubtful; see the notes after them.", "structure": {"cell": {"a": 11.186}, "sites": [["Ag", "12b", 0.0175, 0.0224, 0.2187], ["Ag", "12b", 0.0742, 0.8833, 0.6793], ["Ag", "12b", 0.0816, 0.617, 0.7107], ["Ga", "4a", 0.7422, 0.7422, 0.7422], ["Se", "4a", 0.2243, 0.2243, 0.2243], ["Se", "4a", 0.6196, 0.6196, 0.6196], ["Se", "4a", 0.9861, 0.9861, 0.9861], ["Se", "12b", 0.115, 0.1236, 0.6501]], "relaxed_in": "r²SCAN", "before_relaxation": {"source": "a measured one from the Crystallography Open Database", "space_group": "P2_13", "cell": {"a": 11.126}, "sites": [["Ag", "12b", 0.0192, 0.0228, 0.2187], ["Ag", "12b", 0.0773, 0.8878, 0.6803], ["Ag", "12b", 0.0808, 0.6034, 0.7151], ["Ga", "4a", 0.742, 0.742, 0.742], ["Se", "4a", 0.2308, 0.2308, 0.2308], ["Se", "4a", 0.6196, 0.6196, 0.6196], ["Se", "4a", 0.9872, 0.9872, 0.9872], ["Se", "12b", 0.1172, 0.1268, 0.6475]]}}, "values": {"formation_energy_eV_per_atom": -0.243, "energy_above_hull_meV_per_atom": 0, "cohesive_energy_eV_per_atom": 2.98, "band_gap_eV": 0.23, "gap_is_direct": true, "least_direct_gap_eV": 0.23, "density_g_per_cm3": 7.19, "volume_Å3_per_atom": 21.87, "magnetic_order": "none", "dimensions_of_bonding": 3, "is_polar": false, "nearest_neighbours_Å": {"Ga–Se": 2.37, "Ag–Se": 2.59}, "neighbours": {"Ag1 and Ag2": "4 Se (3 at 2.59 to 2.83 and 1 at 3.23 to 3.38 Å) and 5 Ag at 2.91 to 3.38 Å [more Se from 3.75 Å]", "Ag3": "4 Se (3 at 2.70 to 2.81 and 1 at 3.28 Å) and 6 Ag at 2.91 to 3.38 Å", "Ga": "4 Se (1 at 2.37 and 3 at 2.40 Å) [GaSe₄ tetrahedron]", "Se1": "9 Ag (3 at 2.60, 3 at 2.81 and 3 at 3.23 Å)", "Se2": "1 Ga at 2.37 Å and 6 Ag (3 at 2.67 and 3 at 3.38 Å)", "Se3": "6 Ag (3 at 2.66 and 3 at 2.75 Å)", "Se4": "1 Ga at 2.40 Å and 5 Ag (4 at 2.59 to 2.83 and 1 at 3.28 Å)"}, "shortest_distances_of_other_pairs_Å": {"Ag–Ga": 3.91}, "lowest_mixture_of_other_formulas": [{"formula": "Ag2Se", "space_group": "P2_12_12_1", "share_of_atoms": 0.75, "formation_energy_eV_per_atom": -0.132, "structure_is_from": "the Materials Project"}, {"formula": "AgGaSe2", "space_group": "I-42d", "share_of_atoms": 0.25, "formation_energy_eV_per_atom": -0.542, "structure_is_from": "the Materials Project"}], "energy_above_that_mixture_meV_per_atom": -8}, "measured": ["Measured at an unlisted temperature: a = 11.126 Å (Deloume et al., Acta Crystallographica B, 1978; COD 2105383). The relaxed volume is 1.6% larger. In the measured cell, the relaxed fractional coordinates put every atom within 0.16 Å of its measured place.", "Measured on Ag9GaSe6 (phase not stated): formation enthalpy -413.1 kJ/mol (298 K, EMF).", "Measured: volume 21.52 Å³/atom (diffraction)."], "notes_on_the_results": {"notes": ["With a gap as narrow as this crystal's, r²SCAN can put the wrong valley lowest, as it does in Ge.", "Through its 4 Se, Ag1 shares a face with 1 Ag, edges with 3 Ag, and corners with 13 Ag (Ag–Se–Ag 68 to 173°) and 2 Ga. Through its 4 Se, Ag2 shares a face with 1 Ag, edges with 4 Ag, and corners with 10 Ag (Ag–Se–Ag 65 to 127°) and 3 Ga. Through its 4 Se, Ag3 shares edges with 3 Ag, and corners with 15 Ag (Ag–Se–Ag 65 to 173°) and 2 Ga. Through its 4 Se, Ga shares corners with 21 Ag.", "The relaxed crystal is itself among the listed phases, one from the Materials Project, and the Materials Project or the COD lists a sample in its space group.", "No moments survive from a start with parallel spins.", "The band gap is direct, at Γ."]}, "run_times": {"relaxation_and_ground_state": ["The learned potential PET-MAD, first guess at the structure, which DFT may not use (64 atoms): 16 s on 4 vCPUs (AMD EPYC).", "r²SCAN single point, 4 runs (64 atoms): from 24 s (3×3×3 k-mesh, light settings) to 44 s (3×3×3 k-mesh, spin-polarised, light settings) on 16 vCPUs, summing to 2.1 min.", "r²SCAN relaxation (64 atoms, 3×3×3 k-mesh, 6 steps): 62 s on 16 vCPUs (AMD EPYC).", "r²SCAN single point with band energies, 2 runs (64 atoms, 3×3×3 k-mesh): 39 s (bands at 3 k-points) and 2.0 min (bands at 31 k-points) on 16 vCPUs (AMD EPYC).", "Together these used 94 vCPU-minutes."]}}